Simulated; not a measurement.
{"material": "amorphous Si₀.₇Ca₀.₃O₁.₇ on GaAs", "family": "amorphous insulators on silicon, germanium and other cubic channels", "design": {"channel": "GaAs", "host": "Si", "guest": "Ca", "share": 0.3, "nitrogen": 0}, "what": "one periodic stack of amorphous Si₀.₇Ca₀.₃O₁.₇ and GaAs(001), with two interfaces", "formula": "Ca16Ga48As40O102Si37", "method": "A stack is periodic, with two abrupt interfaces on GaAs(001), and has no native oxide, interlayer, hydrogen or fixed charge. Both of the channel's faces end in Ga. The insulator has just enough extra anions to take the electrons of the faces' cut bonds. The insulator was melted and quenched between the faces by the learned potential PET-MAD, with every mass set to 25 u, under restraints that keep the channel whole, its back bonds free of anions, the anions apart and the film unpolarised. Then r²SCAN relaxed it for up to about eight steps at one k-point, with the channel's inner planes held, and lined up the two sides by the potentials at their atoms. The insulator's edges are medians over 6 cells of the glass alone, which PET-MAD quenched and r²SCAN relaxed. They are from PBE0 with 1/ε∞ of exact exchange, in one snapshot of PET-MAD's zero-point and 300 K vibrations. The channel's edges are HSE06's at r²SCAN's lattice, with the valence edge raised as spin–orbit coupling raises r²SCAN's. The code is our DFT code, but for the channel's lattice and spin–orbit shift and the glass's ε∞, which are VASP's.", "check_against_measurements": {"summary": "This method failed its check, against internal photoemission from one group on 12 channels and photoemission from seven groups on silicon. Between channels, a change in the insulator's conduction edge over the channel's valence edge was 0.68 eV off (root mean square), where 0.5 was allowed and predicting no change gives 0.70. A change of insulator was 0.69 eV off for electrons, against 0.64, and 0.87 for holes, against 0.92. Without silica, both were about twice as far off as predicting no change. Against internal photoemission, the conduction edges of insulators other than silica lay 0.5 eV too low on silicon, on average, and 0.5 eV too high on germanium. Barriers for holes were 0.7 eV too high on average, and Al₂O₃'s and HfO₂'s on silicon 0.9 to 2.3 eV too high. Nine of the alloy channels weren't compared, SiGe among them. The channel's gap, which the barrier for electrons subtracts, is unchecked, as are the density, the permittivity and the bonds.", "properties": {}}, "caveats": ["The potential feels no long-range field, and it sets where the ions near the interface end up, and so the interface's dipole. Melting eight pairs again in r²SCAN moved their mean barriers by up to 0.7 eV, and the standard errors leave that out.", "A stack has a gap if r²SCAN gives it over 0.3 eV at its one k-point. The others are averaged in, and the mean is unsound if they are the majority.", "By our own rule, a cell is partly crystallised if its cations' strongest Bragg peak is over half a perfect crystal's. Glassy ones have 0.15 to 0.4 of it, and some lie between.", "The hybrid's gaps of these glasses can miss those of real films by about 2 eV either way. Silica's is 9.9 eV against a measured 8.9 (Afanas'ev and Stesmans, 2000)."], "this_stack": {"electron_barrier_ev": 4.493, "hole_barrier_ev": 2.499, "r2scan_gap_at_one_k_point_ev": 1.502}, "mean_of_all_stacks": {"electron_barrier_ev": 2.799, "hole_barrier_ev": 4.192, "percent_with_a_gap": 100.0}, "partly_crystallised": false, "strongest_bragg_peak_of_the_cations": 0.158, "mean_atom_of_the_channel_faces": {"bonds_to_insulator_anions": 1.75, "bonds_to_insulator_cations": 0.125, "bonds_along_the_face": 0.0, "share_with_under_four_bonds": 0.25}, "largest_force_left_ev_angstrom": 0.997, "quench_ps": 13.8, "structure_from_learned_potential": {"lattice_angstrom": [[11.336, 0.0, 0.0], [0.0, 11.336, 0.0], [0.0, 0.0, 35.265]], "sites_fractional": [["Ga", 0.9932, 0.0184, 0.411], ["Ga", 0.2851, 0.2804, 0.3913], ["Ga", 0.0288, 0.4935, 0.4002], ["Ga", 0.2961, 0.8053, 0.3949], ["Ga", 0.5164, 0.9784, 0.4041], ["Ga", 0.7805, 0.2784, 0.4024], ["Ga", 0.4988, 0.5128, 0.4002], ["Ga", 0.7016, 0.7186, 0.4067], ["As", 0.1346, 0.3779, 0.3539], ["As", 0.3954, 0.1228, 0.3641], ["As", 0.1188, 0.889, 0.3675], ["As", 0.3764, 0.6364, 0.36], ["As", 0.6277, 0.379, 0.3642], ["As", 0.8816, 0.1324, 0.363], ["As", 0.6307, 0.8644, 0.3588], ["As", 0.8807, 0.6301, 0.3699], ["Ga", 0.0005, 0.25, 0.3197], ["Ga", 0.2515, 0.0061, 0.3238], ["Ga", 1.0, 0.7537, 0.3251], ["Ga", 0.2562, 0.5097, 0.3188], ["Ga", 0.5067, 0.2521, 0.3217], ["Ga", 0.7539, 0.0014, 0.3225], ["Ga", 0.5032, 0.7531, 0.3188], ["Ga", 0.7579, 0.5062, 0.3243], ["As", 0.125, 0.125, 0.2813], ["As", 0.375, 0.375, 0.2813], ["As", 0.125, 0.625, 0.2813], ["As", 0.375, 0.875, 0.2813], ["As", 0.625, 0.125, 0.2813], ["As", 0.875, 0.375, 0.2813], ["As", 0.625, 0.625, 0.2813], ["As", 0.875, 0.875, 0.2813], ["Ga", 0.0, 0.0, 0.2411], ["Ga", 0.25, 0.25, 0.2411], ["Ga", 0.0, 0.5, 0.2411], ["Ga", 0.25, 0.75, 0.2411], ["Ga", 0.5, 0.0, 0.2411], ["Ga", 0.75, 0.25, 0.2411], ["Ga", 0.5, 0.5, 0.2411], ["Ga", 0.75, 0.75, 0.2411], ["As", 0.125, 0.375, 0.2009], ["As", 0.375, 0.125, 0.2009], ["As", 0.125, 0.875, 0.2009], ["As", 0.375, 0.625, 0.2009], ["As", 0.625, 0.375, 0.2009], ["As", 0.875, 0.125, 0.2009], ["As", 0.625, 0.875, 0.2009], ["As", 0.875, 0.625, 0.2009], ["Ga", 0.0, 0.25, 0.1607], ["Ga", 0.25, 0.0, 0.1607], ["Ga", 0.0, 0.75, 0.1607], ["Ga", 0.25, 0.5, 0.1607], ["Ga", 0.5, 0.25, 0.1607], ["Ga", 0.75, 0.0, 0.1607], ["Ga", 0.5, 0.75, 0.1607], ["Ga", 0.75, 0.5, 0.1607], ["As", 0.125, 0.125, 0.1206], ["As", 0.375, 0.375, 0.1206], ["As", 0.125, 0.625, 0.1206], ["As", 0.375, 0.875, 0.1206], ["As", 0.625, 0.125, 0.1206], ["As", 0.875, 0.375, 0.1206], ["As", 0.625, 0.625, 0.1206], ["As", 0.875, 0.875, 0.1206], ["Ga", 0.9984, 0.0023, 0.0807], ["Ga", 0.2471, 0.2524, 0.0821], ["Ga", 0.9967, 0.5021, 0.081], ["Ga", 0.2545, 0.7503, 0.078], ["Ga", 0.4971, 0.003, 0.0788], ["Ga", 0.7438, 0.2558, 0.0781], ["Ga", 0.5008, 0.5044, 0.0795], ["Ga", 0.745, 0.7521, 0.0807], ["As", 0.1285, 0.3826, 0.0419], ["As", 0.3711, 0.1382, 0.041], ["As", 0.1309, 0.8872, 0.0407], ["As", 0.3882, 0.6322, 0.0376], ["As", 0.6159, 0.38, 0.0372], ["As", 0.8676, 0.1232, 0.0398], ["As", 0.6243, 0.8781, 0.0407], ["As", 0.8689, 0.6231, 0.0432], ["Ga", 0.0323, 0.2209, 0.011], ["Ga", 0.2325, 0.0386, 0.9991], ["Ga", 0.978, 0.7758, 0.0101], ["Ga", 0.2912, 0.4712, 0.0027], ["Ga", 0.4367, 0.3061, 0.0009], ["Ga", 0.7604, 0.9807, 0.9974], ["Ga", 0.5375, 0.7388, 0.9942], ["Ga", 0.7306, 0.5201, 0.9985], ["O", 0.2306, 0.0641, 0.7739], ["O", 0.2173, 0.1982, 0.5035], ["O", 0.9645, 0.8417, 0.8157], ["Ca", 0.7539, 0.0683, 0.6591], ["O", 0.1988, 0.773, 0.8442], ["O", 0.2574, 0.7476, 0.7093], ["Si", 0.3399, 0.2828, 0.5089], ["Si", 0.7318, 0.4224, 0.9197], ["Ca", 0.6251, 0.1729, 0.4926], ["Ca", 0.6435, 0.4483, 0.8025], ["Ca", 0.3849, 0.1549, 0.5977], ["O", 0.404, 0.9299, 0.54], ["O", 0.4653, 0.0994, 0.7821], ["O", 0.8439, 0.1174, 0.7139], ["O", 0.2496, 0.2954, 0.7625], ["Si", 0.9115, 0.6673, 0.5832], ["O", 0.7842, 0.0578, 0.586], ["O", 0.8452, 0.622, 0.6761], ["O", 0.4568, 0.3083, 0.6363], ["Si", 0.3502, 0.7964, 0.5285], ["O", 0.7436, 0.9947, 0.4959], ["O", 0.7484, 0.6137, 0.8208], ["O", 0.8962, 0.0815, 0.8438], ["O", 0.005, 0.2726, 0.4814], ["Ca", 0.0378, 0.4135, 0.735], ["O", 0.6503, 0.5757, 0.7181], ["Ca", 0.0386, 0.0283, 0.8038], ["O", 0.3723, 0.7257, 0.5687], ["Si", 0.5204, 0.9434, 0.5662], ["Si", 0.2943, 0.8154, 0.6701], ["O", 0.223, 0.1601, 0.6309], ["O", 0.7694, 0.5372, 0.8946], ["Ca", 0.8217, 0.9064, 0.5459], ["O", 0.5656, 0.079, 0.5599], ["O", 0.0571, 0.1874, 0.7423], ["O", 0.2043, 0.8083, 0.5231], ["Si", 0.9026, 0.5948, 0.5094], ["O", 0.8217, 0.4623, 0.7284], ["O", 0.1676, 0.6329, 0.5697], ["O", 0.0932, 0.0851, 0.4458], ["O", 0.3727, 0.298, 0.553], ["O", 0.4355, 0.8303, 0.673], ["Si", 0.2467, 0.9034, 0.859], ["O", 0.7999, 0.436, 0.96], ["O", 0.5366, 0.2348, 0.8866], ["Ca", 0.5316, 0.0569, 0.9262], ["O", 0.1467, 0.5198, 0.4366], ["Ca", 0.8565, 0.7465, 0.933], ["O", 0.6789, 0.0391, 0.9601], ["O", 0.9578, 0.8887, 0.8986], ["O", 0.0252, 0.6896, 0.9682], ["Si", 0.1875, 0.0809, 0.6664], ["O", 0.9223, 0.3786, 0.4187], ["O", 0.2353, 0.9455, 0.6662], ["Si", 0.3482, 0.0775, 0.8039], ["O", 0.0051, 0.9646, 0.7431], ["O", 0.5739, 0.7299, 0.6222], ["Si", 0.106, 0.7151, 0.5379], ["O", 0.8675, 0.865, 0.9855], ["O", 0.1136, 0.1303, 0.9788], ["Si", 0.678, 0.4302, 0.7151], ["Si", 0.8335, 0.5745, 0.8542], ["Si", 0.897, 0.3494, 0.4643], ["O", 0.3767, 0.4011, 0.8984], ["O", 0.6844, 0.8181, 0.4475], ["O", 0.3205, 0.8763, 0.8986], ["O", 0.1196, 0.5963, 0.7513], ["O", 0.6539, 0.3852, 0.672], ["O", 0.635, 0.042, 0.4336], ["Si", 0.1832, 0.6213, 0.7108], ["Si", 0.9785, 0.582, 0.6633], ["O", 0.195, 0.2922, 0.4379], ["O", 0.2571, 0.7375, 0.6331], ["Ca", 0.6354, 0.1516, 0.7565], ["O", 0.0408, 0.643, 0.5039], ["O", 0.1062, 0.3416, 0.815], ["Ca", 0.0227, 0.7709, 0.7554], ["O", 0.8359, 0.7064, 0.7465], ["Si", 0.399, 0.4806, 0.8592], ["Si", 0.487, 0.3328, 0.9165], ["Si", 0.5458, 0.8537, 0.6453], ["O", 0.9906, 0.774, 0.5614], ["O", 0.5894, 0.1665, 0.6873], ["Si", 0.1572, 0.6643, 0.9521], ["Ca", 0.6057, 0.681, 0.4927], ["Si", 0.1243, 0.2016, 0.4691], ["O", 0.2917, 0.4173, 0.4921], ["O", 0.6545, 0.2141, 0.6189], ["O", 0.6194, 0.3527, 0.7469], ["Ca", 0.016, 0.1114, 0.8943], ["O", 0.2514, 0.1517, 0.7025], ["O", 0.4551, 0.2471, 0.9524], ["Si", 0.688, 0.1578, 0.5768], ["O", 0.7761, 0.8768, 0.8545], ["Ca", 0.2608, 0.3865, 0.6496], ["Si", 0.5799, 0.2679, 0.6565], ["Si", 0.1996, 0.6453, 0.8663], ["Si", 0.7928, 0.6072, 0.7182], ["O", 0.6016, 0.6032, 0.4277], ["Si", 0.3397, 0.8571, 0.9438], ["O", 0.6591, 0.9066, 0.6636], ["O", 0.2483, 0.5064, 0.6963], ["O", 0.5335, 0.4884, 0.8501], ["O", 0.4197, 0.7379, 0.4951], ["O", 0.3271, 0.4215, 0.8234], ["O", 0.6814, 0.0834, 0.87], ["Si", 0.642, 0.7133, 0.5826], ["O", 0.1467, 0.6759, 0.9075], ["O", 0.7538, 0.3006, 0.8958], ["O", 0.6795, 0.2669, 0.823], ["O", 0.6059, 0.6014, 0.5586], ["O", 0.0442, 0.3157, 0.8857], ["O", 0.4436, 0.2371, 0.4827], ["O", 0.7856, 0.7337, 0.5896], ["O", 0.696, 0.2566, 0.5455], ["Si", 0.2847, 0.6522, 0.5968], ["O", 0.9074, 0.6894, 0.8701], ["O", 0.7235, 0.0014, 0.7963], ["O", 0.3462, 0.9584, 0.8302], ["O", 0.3912, 0.8949, 0.4219], ["Ca", 0.7418, 0.7983, 0.7932], ["O", 0.335, 0.5263, 0.6087], ["O", 0.5905, 0.4229, 0.9301], ["Si", 0.2476, 0.3147, 0.8091], ["O", 0.8829, 0.472, 0.4858], ["O", 0.4729, 0.8125, 0.9523], ["O", 0.7765, 0.2728, 0.456], ["O", 0.2959, 0.193, 0.8282], ["O", 0.6629, 0.6521, 0.9778], ["O", 0.046, 0.077, 0.6766], ["O", 0.3306, 0.9898, 0.9612], ["Si", 0.2487, 0.4297, 0.4492], ["Si", 0.2029, 0.1717, 0.7444], ["O", 0.8067, 0.6929, 0.5015], ["Si", 0.9182, 0.8325, 0.859], ["O", 0.1218, 0.5345, 0.8528], ["O", 0.2449, 0.7728, 0.9651], ["O", 0.0674, 0.6714, 0.6858], ["O", 0.2082, 0.5402, 0.9654], ["O", 0.1441, 0.9996, 0.8607], ["Si", 0.7696, 0.018, 0.8388], ["Ca", 0.4922, 0.4412, 0.5812], ["O", 0.899, 0.5579, 0.5544], ["O", 0.4872, 0.9431, 0.6112], ["O", 0.865, 0.9506, 0.4318], ["O", 0.3361, 0.6064, 0.8679], ["Si", 0.0459, 0.4096, 0.8527], ["O", 0.3608, 0.4198, 0.4182], ["O", 0.6182, 0.8396, 0.557], ["Si", 0.9775, 0.0799, 0.7182], ["Si", 0.7375, 0.9519, 0.4528], ["Si", 0.668, 0.2281, 0.8655], ["O", 0.9149, 0.4629, 0.841], ["O", 0.9793, 0.6235, 0.6195], ["O", 0.018, 0.4503, 0.6721]]}, "structure_after_r2scan": {"lattice_angstrom": [[11.336, 0.0, 0.0], [0.0, 11.336, 0.0], [0.0, 0.0, 35.265]], "sites_fractional": [["Ga", 0.9871, 0.0102, 0.4104], ["Ga", 0.2829, 0.2748, 0.3903], ["Ga", 0.0259, 0.4873, 0.3996], ["Ga", 0.2917, 0.7983, 0.3949], ["Ga", 0.5154, 0.9711, 0.4041], ["Ga", 0.7765, 0.2727, 0.4008], ["Ga", 0.4953, 0.5058, 0.3993], ["Ga", 0.6984, 0.7089, 0.4063], ["As", 0.1331, 0.3734, 0.3532], ["As", 0.395, 0.1181, 0.3643], ["As", 0.1172, 0.8852, 0.3671], ["As", 0.3737, 0.6326, 0.3598], ["As", 0.6257, 0.3749, 0.3632], ["As", 0.8786, 0.1272, 0.3625], ["As", 0.6306, 0.8589, 0.3587], ["As", 0.8789, 0.6255, 0.37], ["Ga", 0.9974, 0.2466, 0.3197], ["Ga", 0.2504, 0.0037, 0.324], ["Ga", 0.9983, 0.7508, 0.3251], ["Ga", 0.2541, 0.5071, 0.3187], ["Ga", 0.5039, 0.2494, 0.3215], ["Ga", 0.7514, 0.9985, 0.3225], ["Ga", 0.5006, 0.7508, 0.319], ["Ga", 0.7567, 0.5044, 0.3242], ["As", 0.125, 0.125, 0.2813], ["As", 0.375, 0.375, 0.2813], ["As", 0.125, 0.625, 0.2813], ["As", 0.375, 0.875, 0.2813], ["As", 0.625, 0.125, 0.2813], ["As", 0.875, 0.375, 0.2813], ["As", 0.625, 0.625, 0.2813], ["As", 0.875, 0.875, 0.2813], ["Ga", 0.0, 0.0, 0.2411], ["Ga", 0.25, 0.25, 0.2411], ["Ga", 0.0, 0.5, 0.2411], ["Ga", 0.25, 0.75, 0.2411], ["Ga", 0.5, 0.0, 0.2411], ["Ga", 0.75, 0.25, 0.2411], ["Ga", 0.5, 0.5, 0.2411], ["Ga", 0.75, 0.75, 0.2411], ["As", 0.125, 0.375, 0.2009], ["As", 0.375, 0.125, 0.2009], ["As", 0.125, 0.875, 0.2009], ["As", 0.375, 0.625, 0.2009], ["As", 0.625, 0.375, 0.2009], ["As", 0.875, 0.125, 0.2009], ["As", 0.625, 0.875, 0.2009], ["As", 0.875, 0.625, 0.2009], ["Ga", 0.0, 0.25, 0.1607], ["Ga", 0.25, 0.0, 0.1607], ["Ga", 0.0, 0.75, 0.1607], ["Ga", 0.25, 0.5, 0.1607], ["Ga", 0.5, 0.25, 0.1607], ["Ga", 0.75, 0.0, 0.1607], ["Ga", 0.5, 0.75, 0.1607], ["Ga", 0.75, 0.5, 0.1607], ["As", 0.125, 0.125, 0.1206], ["As", 0.375, 0.375, 0.1206], ["As", 0.125, 0.625, 0.1206], ["As", 0.375, 0.875, 0.1206], ["As", 0.625, 0.125, 0.1206], ["As", 0.875, 0.375, 0.1206], ["As", 0.625, 0.625, 0.1206], ["As", 0.875, 0.875, 0.1206], ["Ga", 0.9992, 0.0016, 0.0805], ["Ga", 0.2545, 0.2471, 0.0818], ["Ga", 0.9945, 0.5048, 0.0807], ["Ga", 0.2495, 0.7535, 0.0781], ["Ga", 0.4993, 0.9967, 0.0802], ["Ga", 0.7474, 0.2545, 0.0796], ["Ga", 0.5003, 0.4992, 0.0792], ["Ga", 0.7471, 0.7488, 0.0804], ["As", 0.1236, 0.3711, 0.043], ["As", 0.3732, 0.122, 0.0404], ["As", 0.1249, 0.8866, 0.038], ["As", 0.3897, 0.634, 0.0365], ["As", 0.625, 0.3773, 0.0365], ["As", 0.8656, 0.1227, 0.0401], ["As", 0.6193, 0.8698, 0.0409], ["As", 0.8701, 0.626, 0.0399], ["Ga", 0.0258, 0.2163, 0.0081], ["Ga", 0.2287, 0.0343, 0.9964], ["Ga", 0.9602, 0.7933, 0.0054], ["Ga", 0.2439, 0.5084, 0.0095], ["Ga", 0.5106, 0.2302, 0.0007], ["Ga", 0.7398, 0.9937, 0.9995], ["Ga", 0.5368, 0.7393, 0.9908], ["Ga", 0.7324, 0.5226, 0.9958], ["O", 0.2161, 0.0423, 0.7702], ["O", 0.214, 0.1899, 0.5015], ["O", 0.9441, 0.8205, 0.8122], ["Ca", 0.7335, 0.0217, 0.6581], ["O", 0.1912, 0.7575, 0.8406], ["O", 0.233, 0.723, 0.7092], ["Si", 0.3389, 0.2717, 0.5065], ["Si", 0.7216, 0.409, 0.9192], ["Ca", 0.6237, 0.1551, 0.492], ["Ca", 0.6312, 0.4245, 0.8009], ["Ca", 0.373, 0.1312, 0.5924], ["O", 0.3943, 0.8968, 0.5478], ["O", 0.4452, 0.0932, 0.7796], ["O", 0.8328, 0.0882, 0.7085], ["O", 0.231, 0.2751, 0.759], ["Si", 0.9033, 0.6294, 0.5848], ["O", 0.7705, 0.0128, 0.5878], ["O", 0.8275, 0.5872, 0.6748], ["O", 0.4494, 0.2734, 0.6342], ["Si", 0.3442, 0.7659, 0.5328], ["O", 0.7449, 0.9759, 0.4961], ["O", 0.7286, 0.5987, 0.8188], ["O", 0.879, 0.0634, 0.8391], ["O", 0.0018, 0.2724, 0.4803], ["Ca", 0.0088, 0.3854, 0.7402], ["O", 0.6269, 0.5468, 0.7137], ["Ca", 0.0225, 0.0027, 0.7991], ["O", 0.3663, 0.6817, 0.5701], ["Si", 0.5178, 0.9113, 0.5706], ["Si", 0.2811, 0.7834, 0.6702], ["O", 0.2157, 0.127, 0.6274], ["O", 0.7538, 0.5173, 0.8914], ["Ca", 0.817, 0.8706, 0.545], ["O", 0.5563, 0.0476, 0.5616], ["O", 0.0418, 0.1596, 0.7388], ["O", 0.1988, 0.7795, 0.5278], ["Si", 0.8947, 0.5817, 0.5092], ["O", 0.7968, 0.4381, 0.73], ["O", 0.1595, 0.5942, 0.5703], ["O", 0.084, 0.0806, 0.4451], ["O", 0.3727, 0.2821, 0.5506], ["O", 0.423, 0.7854, 0.6737], ["Si", 0.2356, 0.8885, 0.8555], ["O", 0.7935, 0.429, 0.9585], ["O", 0.5268, 0.2175, 0.892], ["Ca", 0.5236, 0.0376, 0.9249], ["O", 0.1445, 0.5143, 0.4357], ["Ca", 0.8369, 0.7463, 0.9302], ["O", 0.631, 0.079, 0.9739], ["O", 0.9401, 0.8782, 0.8943], ["O", 0.0093, 0.7099, 0.9629], ["Si", 0.1807, 0.0514, 0.6636], ["O", 0.9184, 0.3703, 0.4166], ["O", 0.2334, 0.918, 0.6651], ["Si", 0.3297, 0.0631, 0.801], ["O", 0.9906, 0.9365, 0.7394], ["O", 0.5678, 0.6909, 0.6232], ["Si", 0.0998, 0.6849, 0.5409], ["O", 0.8446, 0.881, 0.9813], ["O", 0.1115, 0.1279, 0.9772], ["Si", 0.6567, 0.4018, 0.714], ["Si", 0.816, 0.5606, 0.8516], ["Si", 0.8909, 0.3431, 0.4624], ["O", 0.3633, 0.3844, 0.897], ["O", 0.6801, 0.8049, 0.4474], ["O", 0.3102, 0.8649, 0.8955], ["O", 0.0993, 0.5666, 0.7501], ["O", 0.6411, 0.3508, 0.6713], ["O", 0.6342, 0.03, 0.4343], ["Si", 0.1656, 0.5917, 0.7101], ["Si", 0.9615, 0.5422, 0.6645], ["O", 0.1894, 0.2863, 0.4363], ["O", 0.2424, 0.7075, 0.6327], ["Ca", 0.6136, 0.1235, 0.7515], ["O", 0.034, 0.6245, 0.5046], ["O", 0.0878, 0.3336, 0.8098], ["Ca", 0.0002, 0.7426, 0.7508], ["O", 0.81, 0.6828, 0.7438], ["Si", 0.3846, 0.4595, 0.8568], ["Si", 0.4731, 0.3251, 0.9183], ["Si", 0.5407, 0.8094, 0.6493], ["O", 0.9854, 0.7387, 0.5657], ["O", 0.5761, 0.1293, 0.6853], ["Si", 0.139, 0.67, 0.9488], ["Ca", 0.6005, 0.6674, 0.4937], ["Si", 0.1186, 0.197, 0.4679], ["O", 0.2906, 0.4069, 0.4906], ["O", 0.6508, 0.1816, 0.6184], ["O", 0.5973, 0.3255, 0.746], ["Ca", 0.0047, 0.1011, 0.8875], ["O", 0.2386, 0.1322, 0.699], ["O", 0.4314, 0.2581, 0.9572], ["Si", 0.6838, 0.1201, 0.5773], ["O", 0.757, 0.8614, 0.8518], ["Ca", 0.2584, 0.3493, 0.6536], ["Si", 0.5718, 0.2324, 0.6549], ["Si", 0.1894, 0.6309, 0.863], ["Si", 0.7685, 0.5808, 0.7162], ["O", 0.5992, 0.5932, 0.4268], ["Si", 0.3315, 0.8523, 0.9405], ["O", 0.6507, 0.8542, 0.6718], ["O", 0.241, 0.4855, 0.6948], ["O", 0.5192, 0.4637, 0.8483], ["O", 0.414, 0.7201, 0.4973], ["O", 0.3106, 0.4013, 0.8212], ["O", 0.6695, 0.066, 0.8714], ["Si", 0.6368, 0.6797, 0.5835], ["O", 0.1382, 0.6659, 0.9042], ["O", 0.7442, 0.2811, 0.8988], ["O", 0.6672, 0.2514, 0.8263], ["O", 0.6018, 0.5708, 0.5578], ["O", 0.031, 0.3032, 0.8807], ["O", 0.4417, 0.2254, 0.4799], ["O", 0.7792, 0.6985, 0.5915], ["O", 0.7022, 0.215, 0.5453], ["Si", 0.2734, 0.6154, 0.5987], ["O", 0.8877, 0.6755, 0.8687], ["O", 0.6966, 0.9864, 0.7952], ["O", 0.3354, 0.9445, 0.8273], ["O", 0.3894, 0.8876, 0.4206], ["Ca", 0.7183, 0.781, 0.7901], ["O", 0.3226, 0.4904, 0.6116], ["O", 0.5806, 0.4123, 0.9302], ["Si", 0.2286, 0.2985, 0.8054], ["O", 0.869, 0.4689, 0.4815], ["O", 0.4684, 0.8145, 0.9493], ["O", 0.7723, 0.2638, 0.4542], ["O", 0.2696, 0.1753, 0.825], ["O", 0.6616, 0.6524, 0.974], ["O", 0.0397, 0.045, 0.6734], ["O", 0.3222, 0.9858, 0.9573], ["Si", 0.2451, 0.4226, 0.4482], ["Si", 0.1875, 0.1501, 0.741], ["O", 0.8034, 0.6868, 0.5042], ["Si", 0.8988, 0.8167, 0.8556], ["O", 0.107, 0.5234, 0.8498], ["O", 0.2387, 0.7668, 0.9622], ["O", 0.0489, 0.6385, 0.6844], ["O", 0.1733, 0.5438, 0.9667], ["O", 0.1302, 0.9812, 0.8565], ["Si", 0.7502, 0.003, 0.8367], ["Ca", 0.4832, 0.4204, 0.5837], ["O", 0.8882, 0.5299, 0.5524], ["O", 0.4991, 0.9093, 0.616], ["O", 0.8598, 0.9362, 0.4295], ["O", 0.3243, 0.5875, 0.8649], ["Si", 0.0309, 0.3994, 0.8484], ["O", 0.3566, 0.4134, 0.4166], ["O", 0.6118, 0.8066, 0.5582], ["Si", 0.9659, 0.0511, 0.7138], ["Si", 0.7359, 0.9374, 0.4528], ["Si", 0.656, 0.2123, 0.8685], ["O", 0.9001, 0.4527, 0.8368], ["O", 0.9656, 0.568, 0.6194], ["O", 0.9991, 0.4138, 0.6776]]}, "definitions": "The barrier for holes is the channel's valence edge less the insulator's, and that for electrons is the insulator's conduction edge less the channel's. By our own rule, the glass's valence edge passes over one filled level for every 20 anions, which in oxides usually puts it 0.2 to 0.7 eV under the highest, and with nitrogen can put it further. Its conduction edge passes over up to as many empty levels that are spread over fewer than ten atoms.", "run_times": ["r²SCAN and HSE06 on the channel's crystal in our DFT code (8 atoms): 46 s on 16 vCPUs (Intel Xeon).", "melt, quench and vibrations of the glass with PET-MAD, 6 runs (116 atoms): 2,373 to 3,043 s each on 4 vCPUs (AMD EPYC).", "r²SCAN relaxation of the glass in our DFT code, 6 runs (116 atoms): 282 to 1,093 s each on 16 vCPUs (AMD EPYC, Intel Xeon).", "levels of the glass in our DFT code, once with HSE06 and twice with dielectric-dependent PBE0, 6 runs (116 atoms): 269 to 482 s each on 16 vCPUs (AMD EPYC, Intel Xeon).", "melt and quench of the insulator on the channel with PET-MAD, 10 runs (243 atoms): 839 to 1,523 s each on 16 vCPUs (AMD EPYC, Intel Xeon).", "r²SCAN relaxation of the stack in our DFT code, 10 runs (243 atoms): 170 to 645 s each on 16 vCPUs (AMD EPYC, Intel Xeon)."]}